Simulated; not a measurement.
{"formula": "HfZrO4", "space_group": "P-1", "property": "a dopant's or impurity's charge states, levels and formation energy", "of": {"defect": "B on Zr's site"}, "series": ["Guests on Zr's site in HfZrO4 (P-1)", "B on Zr's site in different crystals"], "results": {"r²SCAN": {"method": {"name": "r²SCAN supercell at one k-point, searched from several starting structures in PBEsol, corrected for its size, and set against HSE06's band edges, with the energies of the states that are stable or nearly so from a larger supercell of 144 atoms", "program": "VASP 6.6.1 for the supercells and the alignment of the band edges, and our DFT code for the host's permittivities, gap in HSE06 and competing phases, with our own scripts for the search, the relaxations and the size correction", "known_error": "As it's run here, 23 levels of single acceptors were 0.20 eV from measured ones on average, or 48% of their mean depth, and mostly too deep. It gave no value for 1 more, which may be the harder ones. The tests of the method as it's run here weren't blind: the calculation, and our rules for which values count, were refined after results on those cases had been seen, though nothing was fitted to them. With earlier builds and no larger supercell, a blind test missed our pass mark on 15 acceptors, whose depths were 0.20 eV from measured ones on average (75% of the mean depth), and mostly too large. Localised holes have come out as much as 0.8 eV too deep, which for Zn in Ga₂O₃ was 108% of the measured depth. Formation energies were checked only for 8 interstitial 3d metals in Si, and were 0.43 eV (16%) from measured ones on average, and mostly too low.", "formation_energies": "They are VASP's, all lowered by 0.05 eV, which is our DFT code's difference from it on single points at a charge of −1, each with its own elements. That is because VASP's PAW files here are lighter."}, "values": {"host_band_gap_in_HSE06_eV": 5.38, "stable_charges": [3, 0, -1], "transition_levels": [{"charges": "+3/0", "rests_on": "the carrier's orbital in the distorted cell without it, which avoids self-interaction", "above_valence_band_eV": 0.79, "below_conduction_band_eV": 4.59}, {"charges": "0/-1", "rests_on": "the carrier's orbital in the distorted cell without it, which avoids self-interaction", "above_valence_band_eV": 1.07, "below_conduction_band_eV": 4.3, "kind": "hole localised at the defect"}], "formation_energy_with_fermi_level_at_valence_band_top_eV": {"+3": 4.85, "+2": 5.86, "0": 7.21, "-1": 8.28}, "formation_energy_with_fermi_level_in_mid_gap_eV": 5.59, "growth_for_these_energies": {"chemical_potentials_from_elements_at_0_K_eV": {"B": 0.0, "Zr": 0.0}}, "unpaired_electrons": {"+3": 0, "0": 1, "-1": 0}, "capture_of_a_carrier": {"charge_before": 0, "captures": "electron", "zero_phonon_line_eV": 4.3, "relaxation_energy_eV": 1.25, "mean_phonon_energy_meV": 59, "huang_rhys_factor": 21.1, "classical_barrier_to_nonradiative_capture_eV": 1.87, "emission_peak_if_radiative_eV": 3.06, "emission_width_at_300_K_eV": 0.71}, "further_charges_may_be_stable": true}, "bader_charges": {"method": "Bader's partition of r²SCAN's density in our DFT code, on VASP's structures and spins, in units of e. They are usually much smaller than formal charges.", "by_the_cell's_charge": {"+3": {"guest": 2.42, "atom_that_it_replaces": 2.69, "nearest_neighbours": [{"element": "O", "count": 3, "mean_charge": -1.52, "in_the_perfect_crystal": -1.36}]}, "−1": {"guest": 2.42, "atom_that_it_replaces": 2.69, "nearest_neighbours": [{"element": "O", "count": 3, "mean_charge": -1.52, "in_the_perfect_crystal": -1.33}]}}}, "second_code": {"method": "Our DFT code repeated the stable states in r²SCAN as single points on VASP's structures and spins, with its own PAW files and its own energies of the elements. It then searched each for a lower electronic state, with the spin free and the atoms held. The structures, the band edges, any change in a larger supercell and any hydrogen-like estimate are taken from the first calculation, so those aren't checked. For a localised carrier only the closed shell at its structure was repeated, since its energy is taken from that.", "levels_above_valence_band": {"(+3/0)": {"VASP_eV": 0.79, "dft_eV": 0.81, "difference_as_percent_of_the_gap": 0.5}, "(0/−1)": {"VASP_eV": 1.07, "dft_eV": 1.09, "difference_as_percent_of_the_gap": 0.2}}, "formation_energy_from_the_elements_in_mid_gap": {"VASP_eV": 5.64, "dft_eV": 5.59, "difference_as_percent": -0.9}, "search_by_charge": {"+3": "It found no state more than 0.05 eV lower.", "−1": "It found no state more than 0.05 eV lower."}}}, "HSE06": {"method": {"name": "HSE06 supercell at one k-point, with the atoms relaxed from where r²SCAN left them after a search in PBEsol, and corrected for its size, with r²SCAN's changes of energy in a larger supercell of 144 atoms", "program": "Our DFT code, after the semilocal runs in VASP 6.6.1, with our own scripts for the search, the relaxations and the size correction", "known_error": "As it's run here, 22 levels of single acceptors were 0.12 eV from measured ones on average, or 29% of their mean depth. It gave no value for 2 more, which may be the harder ones. The tests of the method as it's run here weren't blind: the calculation, and our rules for which values count, were refined after results on those cases had been seen, though nothing was fitted to them. It usually binds a localised hole less deeply than the study in r²SCAN does."}, "values": {"host_band_gap_eV": 5.45, "stable_charges": [3, -1], "transition_levels": [{"charges": "+3/-1", "above_valence_band_eV": 1.0, "below_conduction_band_eV": 4.45}], "further_charges_may_be_stable": true}}, "DD-RSH-CAM": {"method": {"name": "DD-RSH-CAM supercell at one k-point, with the atoms relaxed from where r²SCAN left them after a search in PBEsol, and corrected for its size, with r²SCAN's changes of energy in a larger supercell of 144 atoms", "program": "Our DFT code, after the semilocal runs in VASP 6.6.1, with our own scripts for the search, the relaxations and the size correction", "known_error": "As it's run here, 20 levels of single acceptors were 0.53 eV from measured ones on average, or 122% of their mean depth, and mostly too deep. We count that as a miss. It gave no value for 4 more, which may be the harder ones. The tests of the method as it's run here weren't blind: the calculation, and our rules for which values count, were refined after results on those cases had been seen, though nothing was fitted to them. Localised holes have come out over 1 eV too deep, which for Li in MgO is over 150% of the measured depth."}, "values": {"host_band_gap_eV": 6.53, "stable_charges": [3, 0, -1], "transition_levels": [{"charges": "+3/0", "below_conduction_band_eV": 4.83}, {"charges": "0/-1", "above_valence_band_eV": 1.74, "below_conduction_band_eV": 4.78}], "capture_of_a_carrier": {"charge_before": 0, "captures": "electron", "zero_phonon_line_eV": 4.78, "relaxation_energy_eV": 1.56, "mean_phonon_energy_meV": 59, "huang_rhys_factor": 26.2, "classical_barrier_to_nonradiative_capture_eV": 1.67, "emission_peak_if_radiative_eV": 3.23, "emission_width_at_300_K_eV": 0.79}, "further_charges_may_be_stable": true}}}, "formation_energy_from_the_elements_in_mid_gap": {"about": "The guest comes from its element at 0 K, and any atom that it replaces returns to its own, so no compound limits their chemical potentials. The Fermi level is in the middle of HSE06's gap, and each method has its own lowest charge there. The elements have r²SCAN's structures and magnetic orders in each method, but for weak moments and moves worth under 0.05 eV, and any change that r²SCAN found in a larger supercell is added in each. Unless it's noted otherwise, the r²SCAN and rev-vdW-DF2 values are VASP's, shifted by our DFT code's difference from it on single points in r²SCAN. The HSE06 value comes from the same code and supercells as its levels, with no dispersion forces. The rev-vdW-DF2 value comes from single points in VASP on r²SCAN's structures and spins, at each charge within 0.5 eV of the lowest in r²SCAN. HSE06's and rev-vdW-DF2's formation energies haven't been checked against measurements. HSE06's value rests on elemental Zr, and a hybrid is poorly suited to a metal with partly filled d bands.", "r²SCAN": {"program": "VASP, shifted towards our DFT code", "charge": -1, "energy_eV": 5.59}, "HSE06": {"program": "our DFT code", "charge": -1, "energy_eV": 5.39, "by_charge_with_fermi_level_at_valence_band_top_eV": {"+3": 4.11, "−1": 8.12}}, "rev-vdW-DF2": {"program": "VASP, shifted towards our DFT code", "charge": -1, "energy_eV": 5.27}, "agreement": {"on_the_sign": "they agree", "spread_eV": 0.32, "spread_as_percent_of_the_mean_size": 6}}, "explaining_quantities": {"about": "These are for the first supercell, and the charges that came out stable, except those whose energy is only an estimate. Each functional relaxes from the last one's structure, and stops once it's predicted to gain under 8 meV more (16 in r²SCAN, after its first step), so distances may be a few hundredths of an Å off its own minimum, or still the last one's. One k-point can split bonds that should be equal, by as much as 6% for a soft centre in a narrow gap, and so a splitting of that size doesn't show a real distortion. A guest's move off its site may be false too. Orbitals are Kohn–Sham ones at the supercell's one k-point, which misses the band edges, and count from that functional's own valence-band top with no correction for the cell's charge, so they aren't transition levels. The nearest atoms needn't all be bonded.", "host_band_edges_on_r²SCAN's_structure_with_the_mean_potentials_aligned": {"r²SCAN": {"valence_band_top_eV": 0.0, "conduction_band_bottom_eV": 4.29}, "HSE06": {"valence_band_top_eV": -0.7, "conduction_band_bottom_eV": 4.68}}, "host_static_permittivity_in_r²SCAN_principal_values": [15.5, 19.6, 21.4], "r²SCAN": {"moments_and_shares": "within VASP's atomic spheres", "nearest_atoms_of_the_replaced_atom_Å": {"O": [2.06, 2.07, 2.15, 2.16, 2.18, 2.26, 2.27]}, "by_charge": {"+3": {"nearest_atoms_Å": {"O": [1.4, 1.42, 1.97, 2.72, 2.85], "Hf": [2.76]}, "guest_off_its_site_Å": 1.29, "largest_move_of_a_host_atom_Å": 1.98, "the_cell's_moment_μB": 0, "highest_filled_orbital": {"eV": -0.04, "percent_on_the_guest": 0}, "lowest_empty_orbital": {"eV": 3.68, "percent_on_the_guest": 0}}, "0": {"nearest_atoms_Å": {"O": [1.37, 1.41, 2.61, 3.14], "Zr": [2.56], "Hf": [2.95]}, "guest_off_its_site_Å": 1.29, "largest_move_of_a_host_atom_Å": 0.34, "percent_of_the_trapped_carrier_on_the_guest": 0}, "-1": {"nearest_atoms_Å": {"O": [1.37, 1.41, 2.61, 3.17], "Zr": [2.56], "Hf": [2.96]}, "guest_off_its_site_Å": 1.27, "largest_move_of_a_host_atom_Å": 0.35, "the_cell's_moment_μB": 0, "highest_filled_orbital": {"eV": -0.02, "percent_on_the_guest": 0}, "lowest_empty_orbital": {"eV": 4.52, "percent_on_the_guest": 0}}}}, "HSE06": {"moments_and_shares": "Hirshfeld's and Voronoi's, in our DFT code", "nearest_atoms_of_the_replaced_atom_Å": {"O": [2.05, 2.06, 2.14, 2.16, 2.17, 2.26, 2.27]}, "by_charge": {"+3": {"nearest_atoms_Å": {"O": [1.41, 1.98, 2.72, 2.84], "Hf": [2.76]}, "guest_off_its_site_Å": 1.3, "largest_move_of_a_host_atom_Å": 1.99, "the_cell's_moment_μB": 0, "highest_filled_orbital": {"eV": -0.04, "percent_on_the_guest": 0}, "lowest_empty_orbital": {"eV": 5.39, "percent_on_the_guest": 0}}, "-1": {"nearest_atoms_Å": {"O": [1.37, 1.39, 2.61, 3.16], "Zr": [2.55], "Hf": [2.96]}, "guest_off_its_site_Å": 1.27, "largest_move_of_a_host_atom_Å": 0.34, "the_cell's_moment_μB": 0, "highest_filled_orbital": {"eV": -0.02, "percent_on_the_guest": 0}, "lowest_empty_orbital": {"eV": 5.7, "percent_on_the_guest": 0}}}}, "DD-RSH-CAM": {"moments_and_shares": "Hirshfeld's and Voronoi's, in our DFT code", "nearest_atoms_of_the_replaced_atom_Å": {"O": [2.05, 2.06, 2.13, 2.15, 2.16, 2.26, 2.28]}, "by_charge": {"+3": {"nearest_atoms_Å": {"O": [1.37, 1.4, 1.97, 2.72, 2.84], "Hf": [2.74]}, "guest_off_its_site_Å": 1.32, "largest_move_of_a_host_atom_Å": 2.03, "the_cell's_moment_μB": 0, "highest_filled_orbital": {"eV": -0.04, "percent_on_the_guest": 0}, "lowest_empty_orbital": {"eV": 6.56, "percent_on_the_guest": 0}}, "0": {"nearest_atoms_Å": {"O": [1.36, 1.37, 2.62, 3.15], "Zr": [2.54], "Hf": [2.94]}, "guest_off_its_site_Å": 1.31, "largest_move_of_a_host_atom_Å": 0.34, "the_cell's_moment_μB": 1, "moment_on_the_guest_μB": 0.0, "highest_filled_orbital": {"eV": -0.05, "percent_on_the_guest": 0}, "lowest_empty_orbital": {"eV": 3.74, "percent_on_the_guest": 0}}, "-1": {"nearest_atoms_Å": {"O": [1.36, 2.61, 3.16], "Zr": [2.54], "Hf": [2.95]}, "guest_off_its_site_Å": 1.29, "largest_move_of_a_host_atom_Å": 0.34, "the_cell's_moment_μB": 0, "highest_filled_orbital": {"eV": -0.04, "percent_on_the_guest": 0}, "lowest_empty_orbital": {"eV": 6.79, "percent_on_the_guest": 0}}}}}, "structure": {"host": {"relaxed_in": "r²SCAN", "relaxed_by": "our DFT code", "cell": {"a": 5.133, "b": 5.204, "c": 5.312, "alpha": 89.89, "beta": 80.57, "gamma": 89.85}, "sites": [["Hf", "2i", 0.2229, 0.4587, 0.2084], ["Zr", "2i", 0.2246, 0.0427, 0.7095], ["O", "2i", 0.0505, 0.7554, 0.9784], ["O", "2i", 0.052, 0.7403, 0.4782], ["O", "2i", 0.4289, 0.167, 0.3435], ["O", "2i", 0.4318, 0.3345, 0.8447]], "starting_structure": "an ordered model of a disordered alloy, made by putting other elements into a structure from the Materials Project or the Crystallography Open Database and relaxing it with the learned potential PET-OMat"}, "defect_in_r²SCAN": {"supercell_vectors_Å": [[-6.006, 5.199, -5.218], [-6.042, -5.209, -5.214], [-3.35, 0.023, 10.493]], "the_16_nearest_atoms_from_the_guest_by_charge_Å": {"+3": [["O", 1.38, -0.02, -0.23], ["O", -0.56, -0.26, 1.28], ["O", -0.94, -0.38, -1.03], ["O", -0.15, 1.93, -0.38], ["O", 0.66, 2.12, -1.57], ["Hf", -2.31, -1.41, 0.56], ["O", -1.48, 2.29, -0.85], ["O", 1.17, -2.53, 0.88], ["O", 1.16, -0.62, -2.87], ["Hf", -0.45, -1.86, -2.53], ["Hf", 2.82, -1.4, 0.56], ["O", 2.09, -0.69, 2.4], ["Zr", 2.38, 0.8, -2.09], ["Hf", 0.41, -1.78, 2.74], ["O", -1.15, 2.49, 1.89], ["O", -1.64, -2.84, -0.87]], "0": [["O", 0.07, 0.99, 0.95], ["O", 0.59, -1.25, 0.09], ["O", -0.34, 0.32, -1.33], ["Zr", 1.33, -0.9, -1.99], ["O", 2.41, 0.74, -0.7], ["Hf", 1.81, 2.22, 0.72], ["O", -2.92, 0.78, -0.85], ["O", -2.37, 0.74, 2.07], ["Hf", -1.67, 1.72, -2.28], ["O", -2.41, -2.13, -0.98], ["O", -2.03, -2.02, 1.8], ["Hf", -0.74, 1.72, 2.9], ["O", 2.85, 0.63, 1.92], ["O", 0.07, -2.36, -2.6], ["Hf", 1.69, -3.03, 0.73], ["O", 2.79, -2.0, -0.95]], "-1": [["O", 0.07, 0.99, 0.95], ["O", 0.62, -1.23, 0.08], ["O", -0.35, 0.33, -1.33], ["Zr", 1.35, -0.88, -1.99], ["O", 2.4, 0.75, -0.7], ["Hf", 1.79, 2.25, 0.71], ["O", -2.94, 0.82, -0.86], ["O", -2.39, 0.76, 2.05], ["O", -1.91, -2.0, 1.81], ["Hf", -1.67, 1.73, -2.29], ["O", -2.41, -2.09, -0.99], ["Hf", -0.77, 1.72, 2.89], ["O", 2.85, 0.65, 1.92], ["O", 0.07, -2.32, -2.61], ["Hf", 1.71, -3.02, 0.72], ["O", 2.81, -1.98, -0.95]]}}}, "notes": {"on all the methods": ["Charges from +3 to −1 were calculated, in a supercell of 72 atoms whose images lie 9.5 Å apart. There, at one mean-value k-point, away from Γ, VASP relaxed 107 defect structures with PBEsol, and then, with r²SCAN, the best at each charge that the defect held. A relaxation stops, often at its first step in the second functional, once it is predicted to gain under 4 meV more in the first or 8 meV in the second (16 after its first step), and that gain is counted. One that runs out of steps may have up to 50 meV left. The size correction (after Kumagai and Oba) uses a static permittivity of 16 to 21 by axis. Of the structures in PBEsol, 48 began from random distortions, at charges of +3, +2, +1 and −1, and 25 of these came to no usable end. Where PBEsol left other forms near the best there, the lowest few were relaxed in r²SCAN too. Last, eight in PBEsol began from the best structure of a nearby charge. That stage found no clearly lower state that is counted.", "The search didn't go past a charge of +3, at which two O are bonded to each other. Such a state can often take a further hole, so a higher charge may be stable.", "This B has no valence electron left to give once the defect's charge is −1, so at +3 the further holes are on the host's atoms.", "Only the nearest neighbours are listed, so longer bonds may be left out.", "Every value leaves out spin–orbit coupling, which in r²SCAN hardly changes the host's gap.", "The host was relaxed with its symmetry kept. On a coarser k-mesh that both codes took, VASP's gap with the supercell's PAW files differs from our DFT code's in HSE06 by −0.027 eV (−0.5%), and in DD-RSH-CAM by −0.047 eV (−0.7%). The conduction-band bottom is set by our DFT code's gap, so depths below it from VASP's cells would change by as much against VASP's own.", "DD-RSH-CAM's share of exact exchange comes from the electronic permittivity in r²SCAN, and wasn't made self-consistent. Fitted to the screening in the random-phase approximation on r²SCAN's bands, its inverse range is 1.49 Å⁻¹.", "The search can still miss a lower structure. In 91 settled defects of a random sample, twelve further random starting structures at each charge that they held lowered the least energy at some Fermi level by over 0.1 eV in 11, in r²SCAN's first supercell. The median of those falls was 0.4 eV (17% of the gap), and the largest 1.9 eV. Counting unstable charges too, 27 of 424 states fell by over 0.1 eV. This record's values include no such further random structures.", "To scale any error here, 0.1 eV is 1.9% of this crystal's gap in HSE06. The tests and other runs of ours that the methods' notes cite mostly used earlier builds of the programs."], "on r²SCAN": ["Aligned by the mean electrostatic potential, HSE06's valence-band top lies 0.70 eV below r²SCAN's, and its conduction-band bottom 0.39 eV above r²SCAN's, whose gap is 4.29 eV with the supercell's settings. Unless it is said below, a deep level stays put while those edges move, so its depth changes by that edge's shift.", "With r²SCAN, VASP also relaxed the states that are stable or nearly so in a larger supercell, of 144 atoms whose images lie 12.4 Å apart, and corrected them likewise. That changed their energies by +0.10 eV at +3, +0.11 eV at +2, +0.12 eV at +1, +0.03 eV at 0 with the hole trapped and +0.06 eV at −1. The results include those changes, while the structures and the relaxation that follows a capture are the first cell's. Any other charge takes the change of the nearest one that was repeated without a trapped carrier. Counting from the valence-band top, the first cell alone gave (+3/0) at 0.81 eV; (0/−1) at 1.04 eV.", "The level (+3/0) takes more than one electron at once (negative U), and there the charge +2 lies 0.23 eV higher and +1 lies 0.49 eV higher. At the level (0/−1) the hole is localised on a pair of O that were 2.48 Å apart. Its energy is taken from the orbital that it empties, in the distorted cell with that orbital filled, since r²SCAN would spread it out, and moves with the valence-band top from r²SCAN to HSE06.", "At a charge of −1, it has 3 O at 1.37 to 1.41 Å, where Zr had 7 O at 2.05 to 2.27 Å (of which 4 O are now 3.17 to 3.35 Å away), and lies 1.3 Å off the site. At a charge of +3, it has 4 O at 1.40 to 1.97 Å, where Zr had 7 O at 2.05 to 2.27 Å (of which 3 O are now 2.72 to 3.33 Å away), and lies 1.3 Å off the site, and one O atom has moved 2.0 Å towards the defect's site, and two O have formed a bond of 1.45 Å. At a charge of 0 the defect has the localised hole. It is shared by two O, which close from 2.48 to 2.24 Å and hold 56% and 25% of its orbital.", "At a charge of +1 it or the atoms near it can rearrange, but the best such structure that was found misses being stable by 0.49 eV where it comes nearest: it has 5 O at 1.46 to 2.35 Å, where Zr had 7 O at 2.05 to 2.27 Å (of which 2 O are now 3.18 to 3.24 Å away), and lies 1.0 Å off the site, and one O atom has moved 1.6 Å towards the defect's site, and two O have formed a bond of 1.48 Å.", "At a charge of 0 the defect can capture an electron from the conduction-band bottom, which frees 4.30 eV. The atoms then move, by 2.7 amu^½ Å in mass-weighted distance, and give 1.25 eV to phonons, so the emission peaks at 3.06 eV. Of that relaxation, 0.31 eV is the correction for the cell's size, mostly for the ions' polarisation beyond it. The motion and its forces are only those within the cell. By the forces that set off that motion, the phonons' mean energy is 59 meV, and so the Huang–Rhys factor is 21. That makes the band 0.64 eV wide at half its height in the cold, and 0.71 eV at 300 K. The two states' parabolas cross 1.9 eV up, which is the classical barrier to capture without light. Any error in HSE06's gap passes into these energies. Stiff modes rule the phonons' mean energy, so the Huang–Rhys factor is a lower bound. The electron is taken from its band's edge, though by this method it first traps itself in this crystal, by 0.17 eV, which would lower the zero-phonon line by as much. In our tests of an earlier version of this method in GaN, emission peaks were 0.15 to 0.9 eV too low, or 4 to 26% of its gap.", "By this method a hole also traps itself in the perfect crystal, by 0.35 eV, so no more than the rest of its depth binds it to the defect.", "HSE06 often makes so wide a gap too narrow, by a few tenths of an eV or, in the widest, by over 2 eV, so levels may lie further from one edge or both than is given, and one just inside the true gap may be missed. The edges' error also passes into the formation energies of charged states, and of those with a shallow or localised carrier.", "At a charge of +3, some of the holes are in a bond between the host's own O atoms. In r²SCAN the lowest such bond that we found in the perfect crystal, calculated likewise, has its own level (+2/0) 0.42 eV above the valence-band top. To move two of the defect's holes into one far away would cost 1.22 eV at +3. The perfect crystal wasn't tried with several such bonds, which may attract each other, so a level at which a second one forms may still be the host's.", "The formation energies count from the elements at 0 K, and not from a real growth, since a compound that limits that is held out so that predictions can be checked on it. So they don't tell how readily the defect forms, and may be below zero.", "Between the charges +3 and −1 this B's Bader charge changes by only 0.01 e, so the carriers that make that difference probably lie mostly on the host's atoms."], "on HSE06": ["Our DFT code then relaxed the perfect cell and six of the defect's structures in HSE06, on the same lattice. The perfect cell's atoms moved by up to 0.02 Å, which gained 0.10 eV, and the defect's structures were given the same moves beforehand. The valence-band top and the gap of 5.45 eV are HSE06's by our DFT code for the crystal's own cell, whose atoms were relaxed likewise, but on a k-mesh and with its symmetry kept. That widened the gap by 0.07 eV.", "At each structure's end our DFT code searched for a lower electronic state, with the net spin free. The atoms were held in that search, so it can miss a state that is lower only once they have moved. For the states that count it found none more than 0.03 eV lower.", "With r²SCAN, VASP also relaxed the states that are stable or nearly so in a larger supercell, of 144 atoms whose images lie 12.4 Å apart, and corrected them likewise. That changed their energies by +0.10 eV at +3, +0.11 eV at +2, +0.12 eV at +1, +0.03 eV at 0 and +0.06 eV at −1. HSE06 wasn't run in that cell, and its energies at those charges are given the same changes. Any other charge takes the change of the nearest one that was repeated without a trapped carrier. Where its own hole is spread and not trapped, that state takes the change of the one without it.", "As the Fermi level rises through the gap, the defect's charge goes from +3 to −1. (+3/−1) lies 1.00 eV above the valence-band top and 4.45 eV below the conduction-band bottom. It takes more than one electron at once (negative U), and there the charge +2 lies 0.38 eV higher, +1 lies 0.38 eV higher and 0 lies 0.11 eV higher.", "Counting from the valence-band top, the study from r²SCAN's energies, in HSE06's gap of 5.38 eV on r²SCAN's structure, has (+3/0) at 0.79 eV; (0/−1) at 1.07 eV. That study's energy at a charge of 0 isn't plain r²SCAN's, whose self-interaction tends to spread a carrier. The trapped hole's energy is taken from its orbital, as calculated in the same structure without that carrier.", "At a charge of +1 it can rearrange, but the best such structure that was found misses being stable by 0.38 eV where it comes nearest: it has 5 O at 1.45 to 2.33 Å, where Zr had 7 O at 2.04 to 2.27 Å (of which 2 O are now 3.19 to 3.22 Å away), and lies 1.0 Å off the site, and one O atom has moved 1.6 Å towards the defect's site, and two O have formed a bond of 1.45 Å.", "The defect's own relaxation in HSE06 gained 0.05 eV at +3, 0.04 eV at +2, 0.03 eV at +1, 0.02 eV at 0 and 0.01 eV at −1. With self-interaction taken out, the study in r²SCAN traps a hole 1.07 eV from the valence-band top, at a charge of 0. Methods can differ by half an eV or more on such a carrier, even on one structure.", "The following capture's numbers are only for information, and aren't settled, since one of its two states isn't counted as stable. At a charge of 0 the defect can capture an electron from the conduction-band bottom, which frees 4.55 eV. Of that relaxation, 0.30 eV is the correction for the cell's size, mostly for the ions' polarisation beyond it. The motion and its forces are only those within the cell. By the forces that set off that motion, the phonons' mean energy is 60 meV, and so the Huang–Rhys factor is 24. That makes the band 0.69 eV wide at half its height in the cold, and 0.76 eV at 300 K. The two states' parabolas cross 1.7 eV up, which is the classical barrier to capture without light. Any error in HSE06's gap passes into these energies. This capture is at the level (0/−1), 0.89 eV above the valence-band top and 4.55 eV below the conduction-band bottom. That isn't among the levels above, since the state at a charge of 0 misses being stable by 0.11 eV where it comes nearest. In that state, with one unpaired electron and 91% of the atoms' spin on two O, it has 3 O at 1.37 to 1.39 Å, where Zr had 7 O at 2.04 to 2.27 Å (of which 4 O are now 3.14 to 3.40 Å away), and lies 1.3 Å off the site.", "HSE06 often makes so wide a gap too narrow, by a few tenths of an eV or, in the widest, by over 2 eV, so levels may lie further from one edge or both than is given, and one just inside the true gap may be missed.", "At a charge of +3, some of the holes are in a bond between the host's own O atoms. In HSE06 the lowest such bond that we found in the perfect crystal, calculated likewise, has its own level (+2/0) 0.58 eV above the valence-band top. To move two of the defect's holes into one far away would cost 1.22 eV at +3. The perfect crystal wasn't tried with several such bonds, which may attract each other, so a level at which a second one forms may still be the host's."], "on DD-RSH-CAM": ["Our DFT code then relaxed the perfect cell and six of the defect's structures in DD-RSH-CAM, on the same lattice. The perfect cell's atoms moved by up to 0.06 Å, which gained 0.20 eV, and the defect's structures were given the same moves beforehand. The valence-band top and the gap of 6.53 eV are DD-RSH-CAM's by our DFT code for the crystal's own cell, whose atoms were relaxed likewise, but on a k-mesh and with its symmetry kept. That widened the gap by 0.14 eV. DD-RSH-CAM's share of exact exchange falls from 100% at short range to 21% at long range, which is the inverse of the crystal's electronic permittivity, and is half way between at 0.3 Å. Where a band edge is made of d levels whose shell isn't full, DD-RSH-CAM's gap can be far too wide: by 1 to 3 eV in the monoxides from MnO to NiO (Liu et al., 2020, J. Phys.: Condens. Matter 32, 015502). In our tests it is 0.7 eV too wide in TiO₂, whose shell is empty, and in LiCoO₂, whose cobalt has no moment, it is 6.5 eV where HSE06 gives 4.2.", "At each structure's end our DFT code searched for a lower electronic state, with the net spin free. The atoms were held in that search, so it can miss a state that is lower only once they have moved. For the states that count it found none more than 0.03 eV lower.", "With r²SCAN, VASP also relaxed the states that are stable or nearly so in a larger supercell, of 144 atoms whose images lie 12.4 Å apart, and corrected them likewise. That changed their energies by +0.10 eV at +3, +0.11 eV at +2, +0.12 eV at +1, +0.03 eV at 0 and +0.06 eV at −1. DD-RSH-CAM wasn't run in that cell, and its energies at those charges are given the same changes. Any other charge takes the change of the nearest one that was repeated without a trapped carrier. Where its own hole is spread and not trapped, that state takes the change of the one without it.", "As the Fermi level rises through the gap, the defect's charge goes from +3 to 0, then −1. (+3/0) lies 1.70 eV above the valence-band top and 4.83 eV below the conduction-band bottom. It takes more than one electron at once (negative U), and there the charge +2 lies 0.47 eV higher and +1 lies 0.49 eV higher. (0/−1) lies 1.74 eV above the valence-band top and 4.78 eV below the conduction-band bottom.", "Counting from the valence-band top, the study from r²SCAN's energies, in HSE06's gap of 5.4 eV, has (+3/0) at 0.79 eV; (0/−1) at 1.07 eV. That puts (+3/0) 4.59 eV and (0/−1) 4.30 eV below HSE06's conduction-band bottom. That study's energy at a charge of 0 isn't plain r²SCAN's, whose self-interaction tends to spread a carrier. The trapped hole's energy is taken from its orbital, as calculated in the same structure without that carrier.", "At a charge of −1, it has 3 O at 1.37 Å, where Zr had 7 O at 2.04 to 2.28 Å (of which 4 O are now 3.16 to 3.41 Å away), and lies 1.3 Å off the site. At a charge of 0, with one unpaired electron and 74% of the atoms' spin on one O, it has 3 O at 1.37 Å, where Zr had 7 O at 2.04 to 2.28 Å (of which 4 O are now 3.15 to 3.43 Å away), and lies 1.3 Å off the site. At a charge of +3, it has 4 O at 1.37 to 1.97 Å, where Zr had 7 O at 2.04 to 2.28 Å (of which 3 O are now 2.72 to 3.39 Å away), and lies 1.3 Å off the site, and one O atom has moved 2.0 Å towards the defect's site, and two O have formed a bond of 1.39 Å.", "The defect's own relaxation in DD-RSH-CAM gained 0.19 eV at +3, 0.13 eV at +2, 0.09 eV at +1, 0.07 eV at 0 and 0.05 eV at −1. With self-interaction taken out, the study in r²SCAN traps a hole 1.07 eV from the valence-band top, at a charge of 0. Methods can differ by half an eV or more on such a carrier, even on one structure.", "At a charge of 0 the defect can capture an electron from the conduction-band bottom, which frees 4.78 eV. The atoms then move, by 3.1 amu^½ Å in mass-weighted distance, and give 1.56 eV to phonons, so the emission peaks at 3.23 eV. Of that relaxation, 0.31 eV is the correction for the cell's size, mostly for the ions' polarisation beyond it. The motion and its forces are only those within the cell. By the forces that set off that motion, the phonons' mean energy is 59 meV, and so the Huang–Rhys factor is 26. That makes the band 0.72 eV wide at half its height in the cold, and 0.79 eV at 300 K. The two states' parabolas cross 1.7 eV up, which is the classical barrier to capture without light. Any error in DD-RSH-CAM's gap passes into these energies. Stiff modes rule the phonons' mean energy, so the Huang–Rhys factor is a lower bound. This hybrid's light, as it's calculated here, wasn't checked against measurement.", "The search can miss holes that are trapped on separate anions, and the hybrid was given a further start for them only where its notes say so, on one choice of atoms. So a state with several holes may lie lower than any here, by some tenths of an eV or more, which would move or add levels on the valence band's side.", "At a charge of +3, some of the holes are in a bond between the host's own O atoms. In DD-RSH-CAM the lowest such bond that we found in the perfect crystal, calculated likewise, has its own level (+2/0) 1.29 eV above the valence-band top. To move two of the defect's holes into one far away would cost 1.31 eV at +3. The perfect crystal wasn't tried with several such bonds, which may attract each other, so a level at which a second one forms may still be the host's."]}, "run_times": ["HSE06 single point, with a search for lower states, in our DFT code, 2 runs (72 atoms): 145 to 983 s each on 8 vCPUs (AMD EPYC, Intel Xeon).", "HSE06 relaxation, with a search for lower states, in our DFT code, 7 runs (72 atoms): 487 to 2,451 s each on 8 vCPUs (AMD EPYC, Intel Xeon).", "HSE06 band edges of the host in our DFT code (12 atoms): 26 s on 16 vCPUs (AMD EPYC).", "HSE06 relaxation of the host's own cell in our DFT code (12 atoms): 180 s on 8 vCPUs (Intel Xeon).", "HSE06 band edges of the host in our DFT code (12 atoms): 40 s on 8 vCPUs (AMD EPYC).", "DD-RSH-CAM single point, with a search for lower states, in our DFT code, 2 runs (72 atoms): 349 to 893 s each on 8 vCPUs (AMD EPYC).", "DD-RSH-CAM relaxation, with a search for lower states, in our DFT code, 7 runs (72 atoms): 1,150 to 6,628 s each on 8 vCPUs (AMD EPYC, Intel Xeon).", "DD-RSH-CAM band edges of the host in our DFT code (12 atoms): 32 s on 16 vCPUs (AMD EPYC).", "DD-RSH-CAM relaxation of the host's own cell in our DFT code (12 atoms): 278 s on 8 vCPUs (Intel Xeon).", "DD-RSH-CAM band edges of the host in our DFT code (12 atoms): 132 s on 8 vCPUs (AMD EPYC).", "HSE06 single point of a reference in our DFT code, 2 runs (2 to 12 atoms): 20 to 41 s each on 8 vCPUs (AMD EPYC).", "r²SCAN single point, with a search for lower states, in our DFT code, 4 runs (72 atoms): 55 to 95 s each on 8 vCPUs (AMD EPYC, Intel Xeon).", "r²SCAN single point of a reference in our DFT code, 2 runs (2 to 12 atoms): 4 to 8 s each on 8 vCPUs (AMD EPYC)."]}